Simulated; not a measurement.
{"formula": "HfAu5", "space_group": "C2/m", "property": "orbital make-up of the electronic states", "method": {"name": "r²SCAN, with Löwdin's projections of the states", "program": "our DFT code", "known_error": "In our tests on 61 crystals, our DFT code and VASP agreed within 0.05 eV on a centre and 1 point on a share nine times in ten, but another choice of orbitals often changes a share by 10 to 60% of itself, and typically moves a centre by 0.1 eV, or by 0.3 for an early metal's d and 0.7 for a metal's p."}, "notes": ["Our DFT code projects the states on free atoms' orbitals, made orthogonal by Löwdin's method, and our own script averages over energy, so counts and shares are approximate.", "A shell's centre is the mean energy of the middle 80% of its filled states, over all its element's atoms, and its marks are the means around their 10% and 90% points. Its count includes its share of the bonds, so a formally empty shell has one too.", "Energies are from the Fermi level, and states are counted down to −12 eV, or −17 for Hf 5d. A shell may have gaps between its marks, so its centre is a mean and needn't be a level. Weight in a distant band can pull a mark far out, and the centre too.", "Densities of states are of both spins, and are converged to about 5%, except beside narrow peaks and in dips. Those at the Fermi level are averaged over about 0.1 eV, so beside a steep edge they take in its tail.", "The rest of the states lies in shells that aren't named, such as most elements' outer s, or in no orbital, as between the atoms. Most metals' empty p shells aren't projected on, so their neighbours' counts and shares take in part of that weight.", "These states are calculated without spin–orbit coupling, which would split Au 5d and Hf 5d."], "structure": {"cell": {"a": 9.264, "b": 3.925, "c": 6.234, "beta": 107.13}, "sites": [["Hf", "2a", 0, 0, 0], ["Au", "2c", 0, 0, 0.5], ["Au", "4i", 0.3296, 0, 0.1627], ["Au", "4i", 0.3438, 0, 0.6743]], "relaxed_in": "r²SCAN", "starting_structure": "a calculated one from the Alexandria database"}, "values": {"filled_shells": {"Hf 5d": {"electrons_per_atom": 3.1, "centre_eV": -3.42, "lower_mark_eV": -6.8, "upper_mark_eV": -0.3}, "Au 5d": {"electrons_per_atom": 9.7, "centre_eV": -4.77, "lower_mark_eV": -6.6, "upper_mark_eV": -2.9}}, "states_at_the_fermi_level_per_eV_per_atom": 0.41, "mean_states_per_eV_per_atom_in_ranges_from_the_fermi_level": {"−1.5 to 0 eV": 0.39, "−0.3 to 0 eV": 0.42, "0 to 0.3 eV": 0.38, "0 to 1.5 eV": 0.4}, "shares_at_the_fermi_level_percent": {"Hf 5d": 42, "Au 5d": 20, "the rest": 37}, "states_at_the_fermi_level_per_eV_per_atom_of_its_element": {"Hf 5d": 1.05, "Au 5d": 0.1}}, "ground_state": {"method": "r²SCAN", "program": "our DFT code", "energy_above_hull_meV_per_atom": 64, "magnetic_order": "none"}, "notes_on_the_results": {"notes": ["Within 1.5 eV of the Fermi level the density of states, per eV and atom and averaged over about 0.1 eV, is highest (0.56) at +1.30 eV. Within 1.5 eV of the Fermi level it is lowest (0.28) at the lower end of that range."]}, "run_times": {"this_property": ["Our DFT code, r²SCAN single point with density of states (6 atoms, 600 k-points, 3,564-point k-mesh for the density of states): 34 s on 16 vCPUs (AMD EPYC)."]}}